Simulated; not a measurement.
{"formula": "C18H30CdN4O6S2", "space_group": "P-1", "property": "surface energy and band edges", "of": {"face": "(1 1 0)", "termination": "H (out of C3H), with H at 0.65 Å, H (out of CNH) at 0.93 Å, C (out of CH) at 1.01 Å, H at 1.12 Å, half a plane of H at 1.31 Å, H (out of CH) at 1.54 Å, CN (out of CNH) at 1.72 Å, CH at 2.03 Å, 2 H at 2.14 Å, OH3 at 2.33 Å, 3 C (out of C3H) at 2.58 Å and C at 3.33 Å beneath it as cut"}, "method": {"name": "r²SCAN+rVV10 on a slab, with HSE06 for the band edges that are marked so", "program": "dft", "known_error": "In our tests on ten faces, ionisation energies were on average 0.4 eV off in HSE06 and 0.8 in r²SCAN, and up to 1.1 and 1.7 too low (MgO), and seven faces' affinities 0.3 and 0.4 eV off on average, and up to 0.9 and 1.2; the surface energy is untested."}, "notes": ["Layers, chains or molecules can stay where the learned potential left them, with forces under the limit, so the outer atoms' moves are unsure.", "The cut isn't flat, but goes round some atoms.", "The cut breaks only hydrogen bonds, 2.1 H···O (2.13 Å) per nm², for the two new faces together.", "The slab is bare and stoichiometric. A learned potential (PET-OMat) chose its cut and starting positions, from which r²SCAN+rVV10 relaxed it, with its middle held. A reconstruction may have been missed.", "The remaining notes are on the crystal's structure and ground state.", "The gap in r²SCAN+rVV10 is typically 20 to 30% too narrow, by our tests."], "values": {"surface_energy_J_per_m2": 0.16, "ionisation_energy_eV": 5.1, "electron_affinity_eV": 2.2, "ionisation_energy_hse06_eV": 5.78, "electron_affinity_hse06_eV": 1.87, "gap_at_face_eV": 2.91, "tensile_surface_stress_averaged_over_directions_N_per_m": 0.2, "outer_atoms_move_out_from_slab_middle_A": {"H": 0.01}}, "structure": {"cell": {"a": 8.255, "b": 8.385, "c": 8.432, "alpha": 88.03, "beta": 67.4, "gamma": 91.34}, "sites": [["N", "2i", 0.1271, 0.8856, 0.7283], ["N", "2i", 0.2277, 0.188, 0.8467], ["H", "2i", 0.0316, 0.6474, 0.7632], ["H", "2i", 0.0555, 0.9066, 0.6551], ["H", "2i", 0.0727, 0.3811, 0.8456], ["H", "2i", 0.1743, 0.3909, 0.9963], ["H", "2i", 0.1411, 0.5106, 0.4102], ["H", "2i", 0.1727, 0.1919, 0.6262], ["H", "2i", 0.2471, 0.6771, 0.6061], ["H", "2i", 0.2088, 0.6863, 0.8287], ["H", "2i", 0.2382, 0.2321, 0.3515], ["H", "2i", 0.301, 0.4319, 0.7747], ["H", "2i", 0.3324, 0.1629, 0.8781], ["H", "2i", 0.3518, 0.9493, 0.5058], ["H", "2i", 0.3863, 0.9296, 0.7009], ["H", "2i", 0.3998, 0.2158, 0.5846], ["H", "2i", 0.4825, 0.1742, 0.0874], ["Cd", "1a", 0, 0, 0], ["C", "2i", 0.1556, 0.714, 0.7314], ["C", "2i", 0.1923, 0.3577, 0.8672], ["C", "2i", 0.2486, 0.4855, 0.2917], ["C", "2i", 0.2771, 0.1508, 0.6653], ["C", "2i", 0.2971, 0.9736, 0.6426], ["C", "2i", 0.305, 0.3285, 0.2586], ["C", "2i", 0.3289, 0.6084, 0.173], ["C", "2i", 0.4422, 0.296, 0.1095], ["C", "2i", 0.4711, 0.5802, 0.0154], ["O", "2i", 0.1042, 0.7937, 0.3854], ["O", "2i", 0.1987, 0.8518, 0.0764], ["O", "2i", 0.4006, 0.9031, 0.218], ["S", "2i", 0.2513, 0.8056, 0.2195]], "relaxed_in": "r²SCAN+rVV10", "starting_structure": "a measured one from the Crystallography Open Database", "slab": {"atoms": 183, "thickness_A": 16.6, "surface_cell": {"a": 8.43, "b": 11.9, "gamma": 76.0}}}, "ground_state": {"method": "r²SCAN+rVV10", "program": "dft", "energy_above_hull_meV_per_atom": 168, "magnetic_order": "none"}, "notes_on_the_results": {"notes": ["The remaining notes are on the crystal's structure and ground state.", "Its volume ends 5% smaller than in the measured structure from which it began. The calculation leaves out thermal and zero-point expansion."]}, "run_times": {"this_property": ["The learned potential PET-OMat, first guess at the structure, which DFT may not use (61 atoms): 32 s on 4 vCPUs (Intel Xeon).", "The learned potential PET-OMat, screening and relaxations of candidate slabs, 4 runs: from 6.3 min (at most 128 atoms, 1 face) to 18 min (at most 128 atoms, 10 faces) on 16 vCPUs (AMD EPYC), summing to 42 min.", "r²SCAN+rVV10 relaxation in a fixed cell, 6 runs (4 k-points, cell with vacuum): from 22 s (122 atoms, 9 steps) to 1.9 min (183 atoms, 8 steps) on 16 vCPUs, summing to 7.7 min.", "r²SCAN+rVV10 single point, 12 runs: from 11 s (61 atoms, 30 k-points) to 71 s (183 atoms, 6 k-points, cell with vacuum) on 16 vCPUs, summing to 5.9 min.", "r²SCAN+rVV10 single point with band energies, 4 runs: from 18 s (61 atoms, 3×3×3 k-mesh, bands at 1 k-point) to 2.7 min (183 atoms, 9 k-points, bands at 20 k-points, cell with vacuum) on 16 vCPUs (Intel Xeon), summing to 7.8 min.", "HSE06 single point with band energies (61 atoms, 3×3×3 k-mesh, bands at 4 k-points): 45 s on 32 vCPUs (Intel Xeon).", "HSE06 single point, 3 runs (122 atoms, 4 k-points, cell with vacuum): 55 s to 3.7 min each on 16 vCPUs, summing to 6.9 min.", "Together these used 19 vCPU-hours.", "These runs were for 3 cuts of its faces together."]}}